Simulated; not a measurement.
{"formula": "GaAl2Sb3", "space_group": "Cc", "property": "point defect", "of": {"defect": "Sb on Al's site", "site": ["Al", "4a", 0.0005, 0.4165, 1.0003]}, "method": {"name": "r²SCAN+rVV10 supercell at one k-point, searched from several starting structures in PBEsol, corrected for its size, and set against HSE06's band edges", "program": "VASP 6.6.1, with our DFT code for the band edges and the permittivity, and pydefect 0.10.1 for the correction", "known_error": "This sort of defect wasn't checked systematically, but donors' levels deeper than 0.1 eV were 0.4 eV from measured ones on average, and anion vacancies' 0.6 eV; formation energies were 0.5 eV off for Schottky and Frenkel pairs, nearly all in halides, and a like calculation of neutral oxygen vacancies was 0.8 eV off."}, "notes": ["Charges from +2 to −4 were calculated, in a supercell of 48 atoms whose images lie 11.5 Å apart. There, at one mean-value k-point, away from Γ, VASP relaxed 26 defect structures with PBEsol, and then, with r²SCAN+rVV10, the best at each charge that the defect held. A relaxation stops, often at its first step in the second functional, once it is predicted to gain under 4 meV more in the first or 8 meV in the second, and that gain is counted. One that runs out of steps may have up to 50 meV left. The size correction (after Kumagai and Oba) uses a static permittivity of 12.7 to 12.8 by axis. Of two sites it is on the one that is lowest at a charge of +2, by 0.01 eV in PBEsol. Its other charges were started only there, and on another site its levels may differ.", "The remaining notes are on the crystal's structure and ground state.", "The gap in r²SCAN+rVV10 is typically 20 to 30% too narrow, by our tests.", "With spin–orbit coupling a gap in r²SCAN+rVV10 is usually too narrow, so it needn't be nearer the real one than the gap without."], "caution": "Some of these results are doubtful; see the notes after them.", "structure": {"cell": {"a": 7.518, "b": 13.024, "c": 7.519, "beta": 109.38}, "sites": [["Ga", "4a", 0, 0.0828, 0], ["Al", "4a", -0.0003, 0.2496, 0.5], ["Al", "4a", 0.0005, 0.4165, 1.0003], ["Sb", "4a", 0.1244, 0.0826, 0.3736], ["Sb", "4a", 0.1244, 0.2489, 0.8752], ["Sb", "4a", 0.1266, 0.4166, 0.3756]], "relaxed_in": "r²SCAN+rVV10", "starting_structure": "a calculated one from the Alexandria database"}, "values": {"host_band_gap_eV": 1.58, "stable_charges": [2, 1, 0, -1, -2], "transition_levels": [{"charges": "+2/+1", "above_valence_band_eV": 0.47, "below_conduction_band_eV": 1.11}, {"charges": "+1/0", "above_valence_band_eV": 0.83, "below_conduction_band_eV": 0.75}, {"charges": "0/-1", "above_valence_band_eV": 1.43, "below_conduction_band_eV": 0.16}, {"charges": "-1/-2", "above_valence_band_eV": 1.46, "below_conduction_band_eV": 0.13}], "formation_energy_with_fermi_level_at_valence_band_top_eV": {"+2": 0.45, "+1": 0.92, "0": 1.75, "-1": 3.18, "-2": 4.64, "-3": 6.45, "-4": 8.38}, "formation_energy_with_fermi_level_in_mid_gap_eV": 1.72, "growth_for_these_energies": {"favours_the_defect": "most", "chemical_potentials_from_elements_at_0_K_eV": {"Sb": 0.0, "Al": -0.47}, "in_equilibrium_with": ["elemental Sb", "solid GaSb from the Materials Project"]}, "opposite_growth": {"chemical_potentials_from_elements_at_0_K_eV": {"Sb": -0.41, "Al": -0.06}, "in_equilibrium_with": ["elemental Ga", "solid AlSb from the Materials Project"], "adds_to_formation_energy_eV": 0.83}, "unpaired_electrons": {"+2": 0, "+1": 1, "0": 0, "-1": 1, "-2": 0}, "capture_of_a_carrier": {"charge_before": 0, "captures": "hole", "zero_phonon_line_eV": 0.83, "relaxation_energy_eV": 0.09, "mean_phonon_energy_meV": null, "huang_rhys_factor": null, "classical_barrier_to_nonradiative_capture_eV": null, "emission_peak_if_radiative_eV": 0.74, "emission_width_at_300_K_eV": 0.16}}, "ground_state": {"method": "r²SCAN+rVV10", "program": "our DFT code", "energy_above_hull_meV_per_atom": 3, "magnetic_order": "none"}, "notes_on_the_results": {"notes": ["Aligned by the mean electrostatic potential, HSE06's valence-band top lies 0.18 eV below r²SCAN+rVV10's, and its conduction-band bottom 0.15 eV above r²SCAN+rVV10's, whose gap is 1.25 eV with the supercell's settings. These values leave out spin–orbit coupling, which narrows the ground state's gap by 0.21 eV. Unless it is said below, a deep level stays put while those edges move, so its depth changes by that edge's shift.", "At a charge of +2, it has 4 Sb at 2.85 Å, where Al had 4 Sb at 2.66 Å. At a charge of +1, with one unpaired electron and 80% of the atoms' spin on five Sb, it has 4 Sb at 2.89 Å, where Al had 4 Sb at 2.66 Å. At a charge of 0, it has 4 Sb at 2.92 to 2.97 Å, where Al had 4 Sb at 2.66 Å. At a charge of −1, with one unpaired electron and 37% of the atoms' spin on one Sb, it has 4 Sb at 2.87 to 3.49 Å and 2 Al at 3.38 to 3.44 Å, where Al had 4 Sb at 2.66 Å, and lies 1.2 Å off the site. At a charge of −2, it has 1 Al at 2.89 Å and 4 Sb at 2.93 to 3.37 Å, where Al had 4 Sb at 2.66 Å, and lies 1.1 Å off the site, and one Sb atom has moved 1.2 Å away from the defect's site.", "At a charge of −4 it or the atoms near it can rearrange, but the best such structure that was found misses being stable by 0.57 eV where it comes nearest: it has 1 Al at 2.81 Å, 1 Ga at 2.85 Å and 4 Sb at 2.92 to 3.42 Å, where Al had 4 Sb at 2.66 Å, and lies 1.6 Å off the site, and one Sb atom has moved 1.5 Å away from the defect's site.", "These energies put the crystal 3 meV per atom above its competing phases of other formulas, which is within the functional's error, so it is taken as level with them, which narrows the chemical potentials' range or fixes them.", "At a charge of 0 the defect can capture a hole from the valence-band top, which frees 0.83 eV. The atoms then move, by 2.7 amu^½ Å in mass-weighted distance, and give 0.09 eV to phonons, so the emission peaks at 0.74 eV. They relax too little within the cell for the phonons' energy to be told from noise, but by a classical estimate the band is 0.16 eV wide at half its height at 300 K. As it came, that energy is 21 meV, for a Huang–Rhys factor of 4.2, which is only for information. The two states' parabolas cross 1.6 eV up, which is the classical barrier to capture without light. Any error in HSE06's gap passes into these energies. With so little relaxation the barrier can't be told from noise either. In our tests in GaN, this method's emission peaks were 0.15 to 0.9 eV too low.", "That near the conduction-band bottom, and at so high a charge, (−1/−2) may not lie in the gap at all, given the error of the correction for the cell's size.", "At a charge of −3, where it isn't stable, the last carriers may be the band's own, which only so small a cell holds near the defect. The level (−1/−2) lies inside r²SCAN's own conduction band, and would leave the gap if it moved with that edge to HSE06's. The charge −1 is stable by only 0.02 eV, which is within this method's error, so it may not be stable at all. Only the nearest neighbours are listed, so longer bonds may be left out."]}, "run_times": {"this_property": ["Our DFT code, r²SCAN single point, 2 runs (12 atoms): 10 s (3×3×3 k-mesh) and 43 s (5×5×5 k-mesh) on 4 vCPUs.", "Our DFT code, r²SCAN single point with band energies (12 atoms, 3×3×3 k-mesh, bands at 76 k-points): 12 s on 16 vCPUs (Intel Xeon).", "Our DFT code, r²SCAN single point with band energies, 4 runs (12 atoms): from 11 s (3×3×3 k-mesh, bands at 9 k-points) to 20 s (4×4×4 k-mesh, bands at 4 k-points) on 4 vCPUs (AMD EPYC), summing to 67 s.", "Our DFT code, HSE06 single point with band energies (12 atoms, 36 k-points, bands at 2 k-points): 2.2 min on 16 vCPUs (AMD EPYC).", "Our DFT code, r²SCAN DFPT Γ-point phonons, permittivity and Born charges with their ground state (12 atoms, 4×4×4 k-mesh, 6×6×6 k-mesh for the density and further k-points of its own for the field's response): 4.3 min on 16 vCPUs (AMD EPYC).", "pydefect, finite-size charge corrections, 29 runs: 2 to 3 s each on 4 vCPUs, summing to 72 s.", "Its runs, timed or not, include those on the perfect crystal, and any on an element, but not those behind its hull of competing phases."]}}